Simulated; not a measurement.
{"formula": "Na3TlPu2Se6", "space_group": "C2/m", "property": "relaxed structure and formation energy", "method": {"name": "r²SCAN+rVV10", "program": "dft", "known_error": "On compounds of Pa to Cm in our tests, with or without rVV10, it missed over 50 measured formation enthalpies by 0.07 to 0.08 eV per atom and 147 volumes by 2.2% on average."}, "notes": ["A learned potential took the relaxation's first steps, and DFT finished it. No distortion of lower symmetry was looked for, except any that an order of spins or orbitals brings, so the crystal may be unstable against one.", "The values with spin–orbit coupling rest on a further run, with no atom moved and the spins started along c. All the others leave it out. With Pa to Cm we haven't tested the coupling's effect on the formation energy against measurement, and it can differ much between functionals and between programs.", "The hull is built from a list of measured and predicted phases of these elements, in the same method. Most of those were relaxed by a learned potential and then loosely by DFT, which in a few left the potential's cell as it was.", "In our tests the cohesive energies of Th to Cm missed by up to 1 eV per atom.", "Without spin–orbit coupling, which lowers free atoms of Tl, Pb, Bi and Po, the cohesive energy is too high.", "The density takes Pu's mass number as 244.", "A label such as Na1 counts that element's sites, in the structure's order.", "The formation energy is relative to bcc Na, hcp Tl, distorted δ-Pu (not its usual form, antiferromagnetic in r²SCAN+rVV10, unlike the real metal) and trigonal Se.", "Our list of phases has no other structure of this formula, so none was compared.", "A partly filled 5f shell has several states in r²SCAN, and a calculation can end in one that is up to 0.1 eV per atom above the lowest, with another gap and another ranking of the magnetic orders.", "The moments on plutonium are the spins alone, without the orbital moment, which opposes the spin and is usually as large or larger. The real moments on plutonium, and their order, may be quite different, or they may vanish. With five 5f electrons plutonium's real moment is about 1 μB at most, and with six it is zero, so a larger spin here doesn't mean a larger real moment.", "Plutonium has no stable isotope, so this crystal is radioactive.", "r²SCAN+rVV10 can choose the wrong magnetic order, or give one to a crystal that really has none."], "caution": "Some of these results are doubtful; see the notes after them.", "structure": {"cell": {"a": 7.39, "b": 12.898, "c": 7.183, "beta": 110.78}, "sites": [["Na", "2a", 0, 0, 0], ["Na", "4g", 0, 0.3468, 0], ["Tl", "2d", 0, 0.5, 0.5], ["Pu", "4h", 0, 0.1683, 0.5], ["Se", "4i", 0.2125, 0, 0.7369], ["Se", "8j", 0.2348, 0.1843, 0.263]], "relaxed_in": "r²SCAN+rVV10", "before_relaxation": {"source": "a calculated one from the Alexandria database", "space_group": "C2/m", "cell": {"a": 7.456, "b": 12.925, "c": 7.305, "beta": 110.57}, "sites": [["Na", "2a", 0, 0, 0], ["Na", "4g", 0, 0.3453, 0], ["Tl", "2d", 0, 0.5, 0.5], ["Pu", "4h", 0, 0.1674, 0.5], ["Se", "4i", 0.2117, 0, 0.7344], ["Se", "8j", 0.2359, 0.1847, 0.2687]]}}, "values": {"formation_energy_eV_per_atom": -1.393, "energy_above_hull_meV_per_atom": 25, "cohesive_energy_eV_per_atom": 3.84, "band_gap_eV": 0.16, "gap_is_direct": false, "least_direct_gap_eV": 0.17, "density_g_per_cm3": 6.41, "volume_Å3_per_atom": 26.67, "magnetic_order": "antiferromagnetic", "kind_of_order_is_decided_in_this_method": false, "net_moment_μB_per_formula_unit": 0.0, "formation_energy_with_spin_orbit_eV_per_atom": -1.395, "band_gap_with_spin_orbit_eV": 0.18, "dimensions_of_bonding": 3, "is_polar": false, "nearest_neighbours_Å": {"Pu–Se": 2.83, "Na–Se": 2.85, "Tl–Se": 3.16}, "neighbours": {"Na1": "6 Se (2 at 2.85 and 4 at 3.15 Å) [NaSe₆ octahedron, uneven bonds, angles 82 to 98°]", "Na2": "6 Se (2 at 2.94, 2 at 3.02 and 2 at 3.19 Å) [NaSe₆ octahedron, angles 83 to 99°]", "Tl": "6 Se (2 at 3.16 and 4 at 3.17 Å) [TlSe₆ octahedron, angles 83 to 97°]", "Pu": "6 Se (2 at 2.83, 2 at 2.84 and 2 at 2.86 Å) [PuSe₆ octahedron, angles 81 to 95°]", "Se1": "3 Na (1 at 2.85 and 2 at 3.02 Å), 2 Pu at 2.86 Å and 1 Tl at 3.16 Å", "Se2": "2 Pu at 2.83 and 2.84 Å, 3 Na (1 at 2.94, 1 at 3.15 and 1 at 3.19 Å) and 1 Tl at 3.17 Å"}, "shortest_distances_of_other_pairs_Å": {"Na–Na": 3.95}, "lowest_mixture_of_other_formulas": [{"formula": "Na2PuSe3", "space_group": "C2/m", "share_of_atoms": 0.75, "formation_energy_eV_per_atom": -1.537, "structure_is_from": "Alexandria"}, {"formula": "Tl4PuSe4", "space_group": "C2/m", "share_of_atoms": 0.188, "formation_energy_eV_per_atom": -0.864, "structure_is_from": "Alexandria"}, {"formula": "PuSe2", "space_group": "P2_1/c", "share_of_atoms": 0.062, "formation_energy_eV_per_atom": -1.658, "structure_is_by_analogy": true}], "energy_above_that_mixture_meV_per_atom": 25}, "notes_on_the_results": {"notes": ["Through its 6 Se, each Na shares edges with 6 Na, 2 Tl and 4 Pu, and corners with 2 Tl and 4 Pu. Through its 6 Se, Tl shares edges with 6 Na and 6 Pu, and corners with 6 Na. Through its 6 Se, Pu shares edges with 6 Na, 3 Tl and 3 Pu, and corners with 6 Na.", "The magnetic order is undecided, since the lowest states are too close to rank with confidence.", "Its gap is called direct or indirect in the zone of the magnetic cell, which is twice as large as the crystal's primitive cell and folds its bands. r²SCAN puts the filled 5f levels of plutonium too high and the empty ones too low, so the real gap may be much wider than r²SCAN's.", "Spin–orbit coupling changes the gap by at most a third, and on average narrows the direct gaps by under a third of the least one, so the bands are taken not to be inverted by it. Its band edges weren't searched for again with spin–orbit coupling, so its gap with that may be too wide.", "A run with spin–orbit coupling can settle in several states, so it was started both afresh and from the saved density of a run without the coupling. The start from the density gives the values with the coupling, since it ended 8 meV per Pu atom below the fresh start, which had a gap of 0.08 eV. These starts can't rule out a still lower state. Each run that read the density was on the DFT code, and its time includes a repeat of the run that saved it."]}, "run_times": {"relaxation_and_ground_state": ["The learned potential PET-OMat, first guess at the structure, which DFT may not use (12 atoms): 7 s on 4 vCPUs (Intel Xeon).", "r²SCAN+rVV10 single point (12 atoms, 36 k-points, spin-polarised): 4.0 min on 4 vCPUs (Intel Xeon).", "r²SCAN+rVV10 single point, 14 runs (spin-polarised): from 27 s (12 atoms, 4×4×4 k-mesh, light settings) to 7.4 min (48 atoms, 16 k-points, light settings) on 16 vCPUs, summing to 24 min.", "r²SCAN+rVV10 relaxation, 4 runs (spin-polarised): from 2.8 min (12 atoms, 120 k-points, 2 steps) to 6.1 min (12 atoms, 4×4×4 k-mesh, 8 steps) on 16 vCPUs (Intel Xeon), summing to 16 min.", "r²SCAN+rVV10 single point with band energies, 3 runs (24 atoms, spin-polarised): from 2.5 min (60 k-points, bands at 109 k-points) to 3.6 min (24 k-points, bands at 12 k-points) on 16 vCPUs, summing to 9.1 min.", "r²SCAN+rVV10+SOC single point with band energies, 2 runs (24 atoms, 24 k-points, bands at 12 k-points): 19 to 25 min each on 16 vCPUs (Intel Xeon).", "Together these used 25 vCPU-hours."]}}